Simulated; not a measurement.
{"formula": "Cs2KGdBr6", "space_group": "Fm-3m", "property": "Mössbauer parameters", "of": {"nucleus": "155Gd"}, "method": {"name": "r²SCAN+rVV10", "program": "our DFT code", "known_error": "In our tests its isomer shifts missed 17 measured ones by 0.02 mm/s on average, of a range of 0.7."}, "notes": ["The parameters are for atoms at rest. Velocities are for the γ ray of 86.5 keV.", "The isomer shift is against a source in SmPd₃, from the density at the nucleus by a straight line that is fitted to the measured shifts of 17 sites. Thirteen of those sites are in closely related silicides, and none is in an oxide.", "The remaining notes are on the crystal's structure and ground state.", "The gap of a halide in r²SCAN+rVV10 is typically 25 to 35% too narrow, by our tests.", "r²SCAN+rVV10 can choose the wrong magnetic order, or give one to a crystal that really has none."], "caution": "The crystal's structure or ground state is in some doubt; see the notes after the results.", "values": {"sites": {"Gd": {"isomer_shift_mm_per_s": 0.5, "quadrupole_coupling_mm_per_s": 0}}}, "structure": {"cell": {"a": 11.69}, "sites": [["Cs", "8c", 0.25, 0.25, 0.25], ["K", "4a", 0, 0, 0], ["Gd", "4b", 0.5, 0.5, 0.5], ["Br", "24e", 0.2612, 0, 0]], "relaxed_in": "r²SCAN+rVV10", "starting_structure": "a guess, made by putting other elements into another crystal's structure, and relaxing or resizing it with learned potentials"}, "ground_state": {"method": "r²SCAN+rVV10", "program": "our DFT code", "energy_above_hull_meV_per_atom": 26, "magnetic_order": "ferromagnetic", "kind_of_order_is_decided_in_this_method": false}, "repeats": [{"of": "a Mössbauer calculation", "report": ["Mössbauer parameters of ¹⁵⁵Gd, by VASP in r²SCAN+rVV10, for the crystal at rest. Every atom is held where it was in our DFT code's calculation of the quadrupole splitting.", "Gd: no quadrupole splitting.", "By ABINIT in r²SCAN, with every atom held where it was in our DFT code's calculation, the isomer shift of ¹⁵⁵Gd is +0.50 mm/s at Gd. ABINIT freezes the core electrons, so it has a straight-line calibration of its own, which misses 17 measured sites by 0.03 mm/s on average.", "ABINIT's shift is for our DFT code's structure, and comes from a line of its own, fitted to nearly the same measured crystals. It leaves out the dispersion correction. The number of sites follows from the structure, which the repeat holds, so it isn't checked."], "run_times": {"this_calculation": ["ABINIT, r²SCAN electron densities at the nuclei with their ground state (10 atoms, 3×3×3 k-mesh, spin-polarised): 8.4 min on 16 vCPUs (Intel Xeon)."]}}], "notes_on_the_results": {"notes": ["No hyperfine field is given, since in our tests at Eu and Gd its contact part was 3 to 8 times the whole measured field.", "The remaining notes are on the crystal's structure and ground state.", "The magnetic order is undecided, since the lowest states are too close to rank with confidence. The spins lie 8.3 Å or more apart and hardly couple, so they would be paramagnetic at all but the lowest temperatures."]}}